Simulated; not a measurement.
{"material": "amorphous Nb₂₁Hf₁₂Te₆₇ oxide", "family": "optical oxide films and glasses", "design": {"base": "Te", "second": "Hf", "second_percent": 12, "third": "Nb", "third_percent": 21, "fourth": null, "fourth_percent": 0}, "nominal_atomic_percent": {"Hf": 3.86, "Nb": 6.76, "O": 67.79, "Te": 21.58}, "method": "One cell of this glass, which learned potentials quenched from the melt and DFT then relaxed. One cell's values scatter about the glass's. Springs kept the hot anions from pairing. So fast a quench leaves more disorder than a real glass has, and the composition may really crystallise or unmix. VASP then calculated the cells in r²SCAN+rVV10 at one k-point, without spin. A cell counts as relaxed if no force is over 0.15 eV/Å. A learned potential proposes how the ions follow a strain or a field, and directions in which it slides are pinned. That can leave one cell's modulus a fifth too high. The moduli are Voigt's averages, an upper bound. Neighbours are counted within 1.32 times the cation's usual distance to its three nearest anions, and their means are over the cations. The mean bond length averages each kind of bond's median. The formation energy is from the elements' crystals and molecules, whose runs had their own cutoff and k-meshes, with no correction. The electrons' responses are plain r²SCAN's. The spectrum is of independent electrons on a finer mesh, with the empty bands raised by HSE06's shift. Tauc's line is fitted where α is 30,000 to 200,000 per cm, and no gap is given where it ends well below the cells' lowest transitions. The index is at 633 nm, from ε∞ in a finite field, with that spectrum's dispersion.", "check_against_measurements": {"summary": "Against measurements on dense films and bulk glasses of oxides and oxynitrides, this method's mean error, and its root-mean-square error in a change, were: density 1% low and 5% (45 cases); Young's modulus 18% low and 21% (29 cases); index 1% high and 3% (34 cases); dielectric constant κ 3% low and 37% (76 cases); Tauc gap 13% low and 23% (31 cases, and 1 with no value). Over amorphous materials of all sorts, they were 1% high and 2% for 50 bond lengths, and 1% high and 13% for 53 coordination numbers. No formation energy or thermal conductivity was compared.", "properties": {"density": {"bar": "met", "least_change_taken_as_resolved": "12%"}, "Young's modulus": {"bar": "missed, with an error in a change of 21% (23% among films), against a bar of 11% and 64% for predicting no change", "least_change_taken_as_resolved": "26%"}, "refractive index": {"bar": "missed, with an error in a change of 4.1% among films, against a bar of 3.5% and 19% for predicting no change", "least_change_taken_as_resolved": "7%"}, "dielectric constant κ": {"bar": "missed, with an error in a change of 37% (45% among films), against a bar of 15% and 90% for predicting no change", "least_change_taken_as_resolved": "57%"}, "Tauc gap": {"bar": "missed, with an error in a change of 23%, against a bar of 9% and 39% for predicting no change", "least_change_taken_as_resolved": "26%"}, "mean bond length": {"bar": "missed, with an error in a change of 2.7% among films, against a bar of 2% and 22% for predicting no change", "least_change_taken_as_resolved": "4%"}, "mean coordination number": {"bar": "missed, with an error in a change of 13% (15% among films), against a bar of 10% and 69% for predicting no change", "least_change_taken_as_resolved": "17%"}}}, "atoms_in_the_cell": {"Hf": 4, "Nb": 6, "O": 67, "Te": 22}, "density_g_per_cm3": 5.805, "youngs_modulus_gpa": 56.521, "mean_coordination": 4.625, "mean_bond_length_angstrom": 1.99, "formation_energy_ev_per_atom": -1.785, "bulk_modulus_gpa": 42.638, "shear_modulus_gpa": 22.095, "failures": [], "structure_from_the_learned_potential": {"cubic_cell_side_angstrom": 11.283, "positions_angstrom": {"Hf": [[1.54, 3.224, 4.837], [0.326, 5.561, 0.631], [8.351, 6.48, 0.841], [9.842, 5.247, 3.432]], "Nb": [[10.022, 1.579, 9.724], [0.84, 5.34, 8.315], [3.336, 9.555, 7.832], [6.225, 8.85, 0.732], [10.52, 0.853, 4.204], [9.168, 10.252, 0.293]], "O": [[2.905, 8.396, 9.618], [2.77, 3.495, 3.143], [10.303, 7.214, 0.72], [8.16, 3.962, 3.297], [5.359, 3.521, 7.062], [1.993, 5.243, 4.935], [9.127, 4.601, 7.898], [8.326, 6.091, 10.035], [4.302, 6.549, 4.254], [0.379, 5.977, 2.811], [6.765, 10.112, 8.084], [11.029, 6.787, 7.267], [1.981, 8.686, 6.874], [2.712, 2.156, 0.419], [5.855, 5.943, 8.294], [0.531, 1.446, 10.269], [5.351, 3.799, 3.692], [5.087, 1.527, 4.897], [6.549, 2.198, 0.182], [7.099, 10.286, 5.195], [11.063, 9.668, 0.181], [0.078, 5.849, 9.921], [4.008, 3.627, 9.833], [6.868, 1.842, 2.757], [6.755, 1.231, 6.814], [2.514, 5.859, 8.234], [11.051, 10.152, 6.843], [1.52, 7.468, 0.901], [9.448, 3.37, 10.271], [10.155, 1.433, 2.449], [10.159, 1.964, 7.913], [1.708, 10.022, 2.012], [0.416, 3.474, 1.256], [0.114, 1.75, 5.738], [2.268, 5.101, 0.176], [9.17, 10.217, 2.026], [1.268, 3.644, 9.276], [4.582, 4.492, 1.298], [10.824, 3.701, 4.316], [1.084, 1.642, 3.494], [9.967, 10.738, 9.31], [4.766, 8.312, 7.441], [1.598, 10.576, 8.797], [4.041, 10.694, 9.43], [6.281, 7.064, 1.149], [9.078, 8.357, 5.832], [6.612, 9.417, 2.476], [7.068, 10.691, 11.148], [2.879, 2.47, 6.125], [9.682, 4.94, 1.387], [7.98, 1.293, 9.193], [8.142, 8.523, 0.14], [0.403, 4.062, 6.771], [9.341, 0.854, 0.111], [3.814, 10.892, 6.658], [5.762, 8.35, 10.035], [8.549, 6.864, 2.902], [1.846, 10.443, 4.799], [7.273, 4.597, 0.726], [2.029, 7.941, 3.934], [6.54, 7.834, 4.615], [3.441, 0.632, 2.759], [9.345, 5.632, 5.378], [6.395, 5.458, 5.61], [10.617, 10.299, 4.287], [8.869, 1.217, 4.964], [4.365, 9.438, 0.721]], "Te": [[4.481, 1.606, 6.725], [2.423, 6.182, 3.359], [7.903, 11.074, 6.765], [6.438, 8.142, 8.346], [3.117, 10.177, 3.298], [0.02, 9.557, 8.642], [10.059, 3.143, 6.329], [7.999, 4.36, 9.415], [4.831, 5.311, 6.837], [6.758, 2.648, 4.489], [0.693, 1.688, 1.562], [2.422, 2.283, 9.811], [8.092, 3.042, 1.477], [6.41, 0.892, 10.126], [0.212, 8.526, 1.723], [7.961, 8.951, 3.971], [6.073, 6.119, 3.795], [9.167, 6.744, 6.861], [2.918, 9.869, 10.78], [4.01, 5.214, 10.902], [0.629, 9.041, 5.388], [4.238, 2.772, 2.255]]}}, "structure_relaxed_by_dft": {"cubic_cell_side_angstrom": 11.379, "positions_angstrom": {"Hf": [[1.543, 3.252, 4.865], [0.275, 5.523, 0.667], [8.395, 6.51, 0.88], [9.9, 5.269, 3.494]], "Nb": [[10.157, 1.582, 9.822], [0.775, 5.391, 8.428], [3.363, 9.695, 7.883], [6.333, 8.926, 0.708], [10.57, 0.9, 4.28], [9.318, 10.318, 0.274]], "O": [[2.869, 8.631, 9.8], [2.752, 3.5, 3.132], [10.371, 7.205, 0.766], [8.24, 3.967, 3.356], [5.387, 3.521, 7.046], [2.032, 5.255, 4.963], [9.392, 4.694, 8.049], [8.405, 6.083, 10.184], [4.309, 6.705, 4.254], [0.368, 5.914, 2.857], [6.922, 10.091, 8.1], [11.114, 6.881, 7.387], [1.947, 8.843, 6.977], [2.74, 2.249, 0.463], [5.839, 5.922, 8.354], [0.569, 1.547, 10.429], [5.37, 3.86, 3.655], [5.122, 1.554, 4.905], [6.681, 2.221, 0.133], [7.186, 10.372, 5.177], [11.186, 9.634, 0.146], [11.362, 5.76, 10.056], [3.986, 3.727, 9.901], [6.907, 1.907, 2.746], [6.728, 1.135, 6.902], [2.417, 6.011, 8.466], [11.178, 10.305, 6.919], [1.482, 7.362, 0.932], [9.51, 3.361, 10.406], [10.243, 1.426, 2.492], [10.32, 2.05, 8.035], [1.809, 9.922, 1.928], [0.35, 3.453, 1.315], [0.098, 1.79, 5.816], [2.181, 5.006, 0.135], [9.334, 10.251, 2.005], [1.319, 3.624, 9.202], [4.521, 4.566, 1.251], [10.881, 3.713, 4.396], [1.052, 1.665, 3.557], [10.177, 10.856, 9.401], [4.776, 8.402, 7.574], [1.66, 10.789, 8.835], [4.177, 10.806, 9.441], [6.334, 7.15, 1.144], [9.205, 8.469, 5.942], [6.746, 9.476, 2.495], [7.215, 10.782, 11.237], [2.908, 2.466, 6.084], [9.72, 4.945, 1.439], [8.137, 1.244, 9.272], [8.235, 8.575, 0.165], [0.421, 4.142, 6.796], [9.503, 0.824, 0.119], [3.834, 10.976, 6.672], [5.873, 8.44, 10.111], [8.615, 6.897, 2.929], [1.835, 10.502, 4.764], [7.29, 4.637, 0.866], [1.934, 7.95, 3.953], [6.647, 7.897, 4.683], [3.368, 0.559, 2.729], [9.486, 5.752, 5.427], [6.342, 5.538, 5.664], [10.689, 10.433, 4.377], [8.924, 1.269, 5.028], [4.498, 9.621, 0.676]], "Te": [[4.508, 1.625, 6.722], [2.382, 6.227, 3.392], [7.949, 11.147, 6.766], [6.468, 8.185, 8.402], [3.122, 10.213, 3.283], [0.141, 9.699, 8.704], [10.191, 3.191, 6.421], [8.175, 4.389, 9.462], [4.829, 5.304, 6.913], [6.742, 2.715, 4.458], [0.67, 1.68, 1.633], [2.433, 2.333, 9.929], [8.16, 3.093, 1.514], [6.569, 0.892, 10.212], [0.226, 8.515, 1.69], [8.027, 9.014, 3.968], [6.062, 6.228, 3.864], [9.277, 6.849, 6.913], [3.063, 10.148, 10.866], [3.895, 5.298, 10.96], [0.586, 9.194, 5.453], [4.2, 2.863, 2.174]]}}, "run_times": ["melt and quench on the learned potential PET-MAD-S 1.6 (with VASP's single points, to correct its pressure), 6 runs (96 to 103 atoms): 3,795 to 5,829 s each on 4 vCPUs (Intel Xeon).", "r²SCAN+rVV10 relaxation in VASP, 6 runs (96 to 103 atoms): 380 to 708 s each on 16 vCPUs (AMD EPYC, Intel Xeon).", "r²SCAN response to a field in VASP, 4 runs (96 to 103 atoms): 1,071 to 2,737 s each on 16 vCPUs (AMD EPYC, Intel Xeon).", "r²SCAN+rVV10 force constants in VASP, 4 runs (96 to 103 atoms): 558 to 661 s each on 16 vCPUs (AMD EPYC, Intel Xeon).", "r²SCAN+rVV10 elastic constants in VASP, 5 runs (96 to 103 atoms): 685 to 1,703 s each on 16 vCPUs (AMD EPYC, Intel Xeon).", "HSE06 levels in VASP, 4 runs (96 to 103 atoms): 208 to 260 s each on 16 vCPUs (AMD EPYC, Intel Xeon).", "r²SCAN optical spectrum in VASP, 4 runs (96 to 103 atoms): 620 to 1,016 s each on 16 vCPUs (AMD EPYC, Intel Xeon).", "r²SCAN+rVV10 elastic constants in VASP, with no result: 907 s on 16 vCPUs (Intel Xeon)."]}